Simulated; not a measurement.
{"formula": "Ca3CdON2", "space_group": "P4/mmm", "property": "electric field gradients and quadrupole couplings", "method": {"name": "r²SCAN", "program": "dft", "known_error": "In our tests on 74 crystals, 83 quadrupole couplings of various elements lay typically 10% from the measured ones, and within 25% four times in five, though small ones can be far off."}, "notes": ["The gradients are for atoms at rest. Vzz is the tensor's principal value of largest size. A coupling is the size of eQVzz/h, for the isotope's tabulated quadrupole moment Q (Stone, IAEA, INDC(NDS)-0833, 2021). A site's number counts its element's sites in the structure's order."], "caution": "The crystal's structure or ground state is in some doubt; see the notes after the results.", "values": {"sites": {"Ca1": {"Vzz_1e21_V_per_m2": -1.19, "asymmetry": 0.0, "isotope": "43Ca", "quadrupole_coupling_size_MHz": 1.17, "highest_NQR_line_MHz": 0.251}, "Ca2": {"Vzz_1e21_V_per_m2": 4.84, "asymmetry": 0.0, "isotope": "43Ca", "quadrupole_coupling_size_MHz": 4.78, "highest_NQR_line_MHz": 1.02}, "Cd": {"Vzz_1e21_V_per_m2": -38.1, "asymmetry": 0.0}, "O": {"Vzz_1e21_V_per_m2": -2.21, "asymmetry": 0.0, "isotope": "17O", "quadrupole_coupling_size_MHz": 1.37, "highest_NQR_line_MHz": 0.411}, "N": {"Vzz_1e21_V_per_m2": 6.37, "asymmetry": 0.0, "Vzz_axis": "along c (towards a neighbouring Cd)", "isotope": "14N", "quadrupole_coupling_size_MHz": 3.15, "highest_NQR_line_MHz": 2.36}}}, "structure": {"cell": {"a": 3.526, "c": 9.059}, "sites": [["Ca", "1a", 0, 0, 0], ["Ca", "2h", 0.5, 0.5, 0.252], ["Cd", "1b", 0, 0, 0.5], ["O", "1c", 0.5, 0.5, 0], ["N", "2g", 0, 0, 0.2727]], "relaxed_in": "r²SCAN", "starting_structure": "a calculated one, made by putting other elements into a structure from the Materials Project or the Crystallography Open Database and relaxing it with the learned potential PET-OMat"}, "ground_state": {"method": "r²SCAN", "program": "dft", "energy_above_hull_meV_per_atom": 15, "magnetic_order": "none"}, "notes_on_the_results": {"notes": ["By Löwdin's projections, N's p orbital along the axis of Vzz holds 1.31 electrons, and the two across it 1.55 each on average. These counts move charge from anions to cations, so they compare only between sites with like neighbours, and to about 0.03 electron. In our tests such counts followed large changes of a gradient, but not always those of about 10%.", "The remaining notes are on the crystal's structure and ground state.", "In r²SCAN, a gap as narrow as this crystal's is often half the real one, or less."]}, "run_times": {"this_property": ["r²SCAN single point with electric field gradients (7 atoms, 324 k-points): 12 s on 4 vCPUs (Intel Xeon).", "r²SCAN single point (7 atoms, 324 k-points): 14 s on 4 vCPUs (Intel Xeon).", "Together these used 1.7 vCPU-minutes."]}}